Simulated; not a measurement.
{"formula": "MgAu2Zn", "space_group": "P4/mmm", "property": "relaxed structure and formation energy", "method": {"name": "r²SCAN", "program": "dft", "known_error": "On alloys and other crystals with few anions or none in our tests, it missed measured formation enthalpies by 0.05 eV per atom and volumes by 1.5% on average. Its competing phases and elements may have used any of our builds. Put on one zero, their energies agreed within 0.13 meV per atom in nine of ten, but about one magnetic run in fifty ended in another state."}, "notes": ["A learned potential took the relaxation's first steps, and DFT finished it. No distortion of lower symmetry was looked for, except any that an order of spins or orbitals brings, so the crystal may be unstable against one.", "The values with spin–orbit coupling rest on a further run, with no atom moved. All the others leave it out.", "The hull is built from a list of measured and predicted phases of these elements, in the same method. Most of those were relaxed by a learned potential and then loosely by DFT, which in a few left the potential's cell as it was.", "In our tests the cohesive energies of 22 transition metals missed by 0.4 eV per atom on average, and a compound carries its elements' errors in proportion.", "The states at the Fermi level are averaged over about 0.1 eV.", "The formation energy is relative to hcp Mg, fcc Au and hcp Zn."], "values": {"formation_energy_eV_per_atom": -0.414, "energy_above_hull_meV_per_atom": 17, "cohesive_energy_eV_per_atom": 2.92, "band_gap_eV": 0.0, "states_at_fermi_level_per_eV_per_atom": 0.25, "unenhanced_sommerfeld_coefficient_mJ_per_K2_per_mol_of_atoms": 0.58, "density_g_per_cm3": 12.2, "volume_Å3_per_atom": 16.46, "magnetic_order": "none", "formation_energy_with_spin_orbit_eV_per_atom": -0.421, "band_gap_with_spin_orbit_eV": 0.0, "states_at_fermi_level_with_spin_orbit_per_eV_per_atom": 0.25, "dimensions_of_bonding": 3, "is_polar": false, "nearest_neighbours_Å": {"Au–Zn": 2.78, "Mg–Au": 2.78}, "neighbours": {"Mg": "8 Au at 2.78 Å and 4 Zn at 3.12 Å", "Au": "4 Mg at 2.78 Å, 4 Zn at 2.78 Å and 4 Au at 3.12 Å", "Zn": "8 Au at 2.78 Å and 4 Mg at 3.12 Å"}, "shortest_distances_of_other_pairs_Å": {"Mg–Mg": 3.37, "Zn–Zn": 3.37}, "lowest_mixture_of_other_formulas": [{"formula": "Mg2Au3Zn", "space_group": "P4/mmm", "share_of_atoms": 0.75, "formation_energy_eV_per_atom": -0.487, "structure_is_from": "Alexandria"}, {"formula": "AuZn", "space_group": "P2_13", "share_of_atoms": 0.25, "formation_energy_eV_per_atom": -0.232, "structure_is_by_analogy": true}], "energy_above_that_mixture_meV_per_atom": 9}, "structure": {"cell": {"a": 4.418, "c": 3.373}, "sites": [["Mg", "1a", 0, 0, 0], ["Au", "2e", 0, 0.5, 0.5], ["Zn", "1c", 0.5, 0.5, 0]], "relaxed_in": "r²SCAN", "before_relaxation": {"source": "a calculated one from the Open Quantum Materials Database", "space_group": "P4/mmm", "cell": {"a": 4.461, "c": 3.419}, "sites": [["Mg", "1a", 0, 0, 0], ["Au", "2e", 0, 0.5, 0.5], ["Zn", "1c", 0.5, 0.5, 0]]}}, "notes_on_the_results": {"notes": ["The crystal lies 17 meV per atom above another structure of this formula, one from OQMD in space group P6_3/mmc. That structure has a formation energy of −0.431 eV per atom and 17.8 Å³ per atom, and is listed with 8 atoms in its primitive cell. On its own mesh of k-points, that structure's gap is zero in r²SCAN.", "The AuZn in the mixture lies 10 meV per atom below a measured form, which is in space group Pm-3m (COD 1510322).", "No lower state came from starting with parallel spins."]}, "run_times": {"relaxation_and_ground_state": ["The learned potential PET-MAD, first guess at the structure, which DFT may not use (4 atoms): 13 s on 4 vCPUs (AMD EPYC).", "r²SCAN single point, 4 runs (4 atoms): from 6 s (448 k-points, light settings) to 8 s (448 k-points, spin-polarised, light settings) on 4 vCPUs, summing to 28 s.", "r²SCAN relaxation (4 atoms, 588 k-points, 8 steps): 15 s on 4 vCPUs (Intel Xeon).", "r²SCAN relaxation (4 atoms, 3,146 k-points, 10 steps): 16 s on 16 vCPUs (AMD EPYC).", "r²SCAN single point with band energies (4 atoms, 686 k-points, bands at 312 k-points): 8 s on 4 vCPUs (AMD EPYC).", "r²SCAN single point with density of states (4 atoms, 2,873 k-points): 29 s on 4 vCPUs (Intel Xeon).", "r²SCAN+SOC single point with density of states (4 atoms, 2,873 k-points): 15 s on 16 vCPUs (AMD EPYC).", "Together these used 14 vCPU-minutes."]}}